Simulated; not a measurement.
{"formula": "Li3Y2TiS6", "space_group": "C2/m", "property": "band gap", "method": {"name": "HSE06, without phonons or spin–orbit coupling", "program": "dft", "known_error": "In our tests on 44 magnetic insulators of 3d metals, HSE06 missed the measured gap, mostly an edge of absorption, by 0.7 eV on average, and was usually too wide."}, "notes": ["Whether the gap is direct is judged in the zone of the magnetic cell, which is twice as large as the crystal's primitive cell and folds its bands.", "HSE06 can hold up moments and open a false gap in a compound that is really a metal, as many with one d electron or a mixed valence are.", "The remaining notes are on the crystal's structure and ground state.", "r²SCAN can choose the wrong magnetic order, or give one to a crystal that really has none."], "values": {"band_gap_eV": 1.94, "gap_type": "indirect", "least_direct_gap_eV": 1.98, "sizes_of_the_largest_moments_within_atomic_spheres_μB": {"Ti": 0.81}}, "structure": {"cell": {"a": 6.599, "b": 11.376, "c": 6.495, "beta": 109.22}, "sites": [["Li", "2a", 0, 0, 0], ["Li", "4g", 0, 0.3399, 0], ["Y", "4h", 0, 0.17, 0.5], ["Ti", "2d", 0, 0.5, 0.5], ["S", "4i", 0.2687, 0, 0.7372], ["S", "8j", 0.2417, 0.3429, 0.7483]], "relaxed_in": "r²SCAN", "starting_structure": "a calculated one from the Alexandria database"}, "ground_state": {"method": "r²SCAN", "program": "dft", "energy_above_hull_meV_per_atom": 34, "band_gap_eV": 0.48, "magnetic_order": "antiferromagnetic"}, "run_times": {"this_property": ["HSE06 single point with band energies (24 atoms, 24 k-points, bands at 3 k-points, spin-polarised): 79 s on 16 vCPUs (Intel Xeon)."]}}